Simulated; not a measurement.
{"formula": "BaYCuS3", "space_group": "Cmcm", "property": "vacancy", "of": {"defect": "S vacancy", "site": ["S", "4c", 0, 0.9347, 0.25], "charge": 0}, "method": {"name": "r²SCAN supercell, relaxed in a fixed cell", "program": "dft", "known_error": "In 25 pure metals the vacancy's energy was 0.3 eV from the measured one on average and up to 1.1 eV off, and five vacancies other than O's in compounds with a gap were 0.2 to 1.1 eV too low; no alloy or metallic compound was checked, and of magnetic compounds only two oxides, whose O vacancies were 0.3 and 0.9 eV too high."}, "notes": ["It is in a supercell of 60 atoms that repeats every 10.2 Å.", "In the compound the chemical potential of S is at most its element's, and wherever it is lower, the vacancy costs less by as much.", "Only the neutral defect was calculated, though in a crystal with a gap a charged one may cost less.", "An element's sites are numbered in the order in which the structure lists them.", "The remaining notes are on the crystal's structure and ground state.", "r²SCAN puts Cu's and Ag's filled d levels too high, so such a compound's gap is typically 0.6 to 1.1 eV too narrow, and can close."], "values": {"formation_energy_with_its_atom_put_in_its_element_eV": 4.2, "the_same_with_no_atom_moved_eV": 4.59, "element_as": "orthorhombic S₈ (space group Fddd)", "change_of_net_moment_muB": 0.0}, "structure": {"cell": {"a": 4.012, "b": 13.524, "c": 10.242}, "sites": [["Ba", "4c", 0, 0.256, 0.25], ["Y", "4a", 0, 0, 0], ["Cu", "4c", 0, 0.5322, 0.25], ["S", "4c", 0, 0.9347, 0.25], ["S", "8f", 0, 0.3687, 0.5644]], "relaxed_in": "r²SCAN", "starting_structure": "a calculated one from the Materials Project"}, "ground_state": {"method": "r²SCAN", "program": "dft", "energy_above_hull_meV_per_atom": 0, "magnetic_order": "none"}, "notes_on_the_results": {"notes": ["Of the sites that DFT relaxed, the cheapest is S1.", "Relaxing moves the nearest atoms: 2 Cu by 0.56 Å inwards; 2 Y by 0.05 Å outwards. The only distance that shortens by 0.4 Å or more, to under 3.6 Å, is Cu–Cu, from 4.01 to 2.48 Å.", "The crystal's gap in r²SCAN is 1.41 eV, and the vacancy leaves no level deep in it, and no free electrons or holes. Its filled levels lie in the valence band or near it, so any electrons that it frees lie that low, which doesn't rule out a deep donor.", "A learned potential (PET-OMat) gave DFT its first guesses, and found no other low minimum by pushing the atoms around this vacancy. From the undistorted crystal, DFT reached the same energy. Also relaxed: S2, 0.08 eV higher (its largest move is Cu's 0.51 Å and its highest filled level lies about 0.6 eV above the valence band)."]}, "run_times": {"this_property": ["The learned potential PET-OMat, relaxations of a supercell with a vacancy (59 atoms, 2 defect positions): 55 s on 16 vCPUs (AMD EPYC).", "r²SCAN relaxation in a fixed cell, 5 runs (6 k-points): from 23 s (60 atoms, 4 steps) to 39 s (59 atoms, 8 steps) on 16 vCPUs (AMD EPYC), summing to 2.4 min.", "r²SCAN single point, 11 runs (59 atoms): from 17 s (6 k-points) to 40 s (6 k-points, spin-polarised) on 16 vCPUs (AMD EPYC), summing to 5.8 min.", "r²SCAN single point (59 atoms, 6 k-points): 43 s on 4 vCPUs (AMD EPYC).", "r²SCAN single point, 2 runs (12 atoms): 8 s (30 k-points) and 20 s (80 k-points) on 4 vCPUs (Intel Xeon).", "Together these used 2.5 vCPU-hours.", "Its runs, timed or not, include those on the perfect crystal, but not any shared ones behind its element's energy."]}}